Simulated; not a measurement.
{"subject": "A step of wet etching: the Ge–O bond of GeF₃–OGe(OH)₃, attacked in water by HF, with 3 further water molecules", "context": "The cluster is a free molecule that stands for one site of GeO₂, with no lattice to hold it. The etchant is met in dilute HF. Clusters and etchants are crossed systematically, so this needn't be a workable etch, and one step's rate isn't a film's etch rate.", "cluster_smiles": "[OH][Ge]([OH])([OH])[O:2][Ge:1]([F])([F])[F]", "etchant_smiles": "[FH:3]", "numbered_atoms": "1 is the centre, 2 leaves it, and 3 or an atom like it attacks. Protons on N, O, S and halogens are free to move, so the names are of the starting forms.", "total_charge": 0, "method": {"search": "A learned potential (OrbMol-v2), with a correction for the solvent that we fitted to DFT, searched at random for the complexes, intermediates and saddles, with protons passing directly or by way of the other molecules. It kept only paths on which the named etchant breaks the named bond, though a water may bind the centre too, and which leave the cluster's other bonds whole. So an attack by another of the molecules, on another bond or on a capping group may be faster. Most of that search ran on a quicker network that we taught to copy the potential, which then refined the lowest. All structures are closed shells, so no path by way of radicals, or of the solid's own electrons and holes, was searched.", "structures_and_vibrations": "B3LYP-D4 in PySCF, in a C-PCM continuum of water with SMD's radii (but at least 2 Å for metals), then converged the lowest candidates, followed each saddle downhill to both its ends by relaxations in short steps, and gave the vibrations, by differences of its forces. Its basis is def2-SVP on H to F, and def2-TZVP on heavier atoms without the main groups' f functions, with diffuse functions on N, chalcogens and halogens. Every structure, vibration and energy here is from DFT or beyond. ", "energies": "Final energies are single points by PySCF, in the def2-TZVPD basis with density fitting, in SMD's continuum of water at 25 °C, with SMD18's radii for Br and I and at least 2 Å for each metal. Elements past Kr have def2's scalar-relativistic core potentials, and there is no other relativity, no spin–orbit coupling and no counterpoise correction. The second continuum is C-PCM, with 1.2 times the van der Waals radii (1.32 Å for H, and at least 2.4 Å for metals) and no surface tensions. The values in a vacuum are on the same structures. There most ions with two or more negative charges don't bind their last electrons, which only the basis holds in. CCSD(T) is a composite estimate of its basis limit in a vacuum, with ωB97M-V's solvation energy added: Hartree–Fock in quadruple zeta, MP2's correlation extrapolated from triple and quadruple zeta (both by PySCF), and Psi4's DLPNO-CCSD(T) less its local MP2 in triple zeta, with its normal cut-offs, but for a tight one on pairs and looser ones on triples. The bases are jun-cc-pV(n+d)Z for H, B to F and Al to Cl, cc-pwCVnZ for the d block, and aug-cc-pwCVnZ less its highest diffuse shell for the heavier p block, with core potentials from Cu on. The d block's outer cores and the heavier p block's d shells are correlated, and other cores are frozen. On 14 small reactions of ours, the local approximation was 0.014 eV (0.6% of their mean size) from canonical CCSD(T) on average, and at most 0.04 eV (3%), and bound every complex a little too weakly.", "charges_and_bond_orders": "Charges, Wiberg's bond orders (both in intrinsic atomic orbitals) and frontier levels are ωB97M-V's in SMD. Atoms are numbered by their lines in that point's own structure, and angles are in degrees.", "free_energies": "A free energy adds to each method's energy the zero-point and thermal terms of a rigid rotor and harmonic oscillator, with Grimme's free-rotor entropy for soft modes, at 1 mol/L. Each state is the lowest arrangement that was found for it, with no symmetry number or entropy of conformers, so values are for one bond. Changes of conformer and of hydrogen bonds, the moves of protons away from an intermediate's centre or within the reactants' and products' complexes, and a metal's uptake of water are all taken to be fast.", "barriers_and_rates": "The barrier is the largest rise in free energy along the path, from the separate reactants, their complex, or any intermediate that is reached before that rise's top. B3LYP-D4, with estimated thermal terms, judges which minima off the path are so reached. But where such a minimum seemed deep enough to raise the barrier, and its way in lay within about 30 kJ/mol of that top, ωB97M-V at 25 °C settles it for all methods. Every method's barrier is along the path that is lowest by ωB97M-V, which needn't be its own lowest. Rates are Eyring's, with no tunnelling or recrossing. The continuum is that of pure water at 25 °C at every temperature, which is a rough stand-in for a hot or concentrated bath, and its own entropy is counted in the energy. Bringing molecules together costs a gas's entropy here, so a barrier from the separate reactants probably grows too fast with temperature, by roughly 15 kJ/mol in 100 K, and these rates give no reliable activation energy."}, "known_errors": "These calculations missed their check against measurements, in every method. On 31 measured rates of molecules in water, ωB97M-V's barriers are 13 kJ/mol (17%) off on average, which is over a hundredfold in rate. It orders 49 of 53 clearly different pairs of molecules' rates rightly, but its differences are about as far off as the measured ones are large. Against 19 etch rates of Si, Ge and their compounds, each taken as one site's barrier, it's 27 kJ/mol (30%) off, and orders only 16 of 21 clear pairs rightly, so it doesn't predict selectivities. Its 22 activation energies are 30 kJ/mol (51%) too low on average. No molecule tested an oxidation, fluoride's attack on Si, or any bond of Si or Ge but Si–O, and nothing tested HfO₂, ZrO₂, a low-k film or any III–V compound but AlN. In our own tests, three new searches in place of the one, with an earlier and less thorough way of following them up, moved 102 barriers by 4 kJ/mol (6%) on average, 13 of them by over 10, and by at most 26. Converging and vibrating the structures again in a triple-zeta basis on every atom moved 21 smaller cases' barriers by 1.2 kJ/mol (1.4%) on average, and by at most 4. The forces leave out the grid's response. Adding it, on a finer grid, moved 34 structures' free energies by 0.3 kJ/mol on average (0.4% of a typical barrier), and by at most 3.", "separate_reactants": {"about": "The zero of every level is the cluster alone at 1 mol/L, and the etchant together with its waters at 1 mol/L, each in the continuum.", "cluster": {"centre": "Ge6", "centre's_charge": 2.01, "centre's_neighbours": [{"atoms": "Ge6–O5", "group": "O(Ge), which leaves", "length_ang": 1.719, "bond_order": 0.86, "charge": -0.92, "hydrogen_bonds_accepted": 0}, {"atoms": "Ge6–F7", "group": "F", "length_ang": 1.729, "bond_order": 0.68, "charge": -0.54, "hydrogen_bonds_accepted": 0, "angle_from_the_leaving_atom": 109}, {"atoms": "Ge6–F8", "group": "F", "length_ang": 1.732, "bond_order": 0.67, "charge": -0.54, "hydrogen_bonds_accepted": 0, "angle_from_the_leaving_atom": 114}, {"atoms": "Ge6–F9", "group": "F", "length_ang": 1.732, "bond_order": 0.67, "charge": -0.54, "hydrogen_bonds_accepted": 0, "angle_from_the_leaving_atom": 114}], "highest_filled_eV": -11.816, "lowest_empty_eV": -0.016}, "etchant_with_its_waters": {"molecules": "HF + 3 H₂O", "highest_filled_eV": -11.694}}, "mechanism": "associative: the centre takes a new group, and the bond breaks afterwards", "lowest_path_found": [{"point": "the reactants' complex", "molecules": "Ge₂H₃O₄F₃ + HF + 3 H₂O", "free_energy_at_25_C_kJ_per_mol": {"ωB97M-V": 19.1, "PBE0-D3(BJ)": 13.9, "r²SCAN-D4": 12.2, "LC-ωPBE-D3(BJ)": 20.6, "ωB97M-V in C-PCM": 24.4}, "energy_without_thermal_terms_by_ωB97M-V_kJ_per_mol": -41.4, "centre": "Ge6", "centre's_charge": 2.0, "centre's_neighbours": [{"atoms": "Ge6–O5", "group": "O(Ge), which leaves", "length_ang": 1.715, "bond_order": 0.88, "charge": -0.91, "hydrogen_bonds_accepted": 0}, {"atoms": "Ge6–F7", "group": "F", "length_ang": 1.73, "bond_order": 0.68, "charge": -0.54, "hydrogen_bonds_accepted": 0, "angle_from_the_leaving_atom": 111}, {"atoms": "Ge6–F8", "group": "F", "length_ang": 1.737, "bond_order": 0.66, "charge": -0.54, "hydrogen_bonds_accepted": 0, "angle_from_the_leaving_atom": 113}, {"atoms": "Ge6–F9", "group": "F", "length_ang": 1.732, "bond_order": 0.67, "charge": -0.54, "hydrogen_bonds_accepted": 0, "angle_from_the_leaving_atom": 115}]}, {"point": "held point 1", "what": "No lower saddle was found for this part, in which Ge6–F10 forms and H23 moves from F10 to O13. In its place this is the structure relaxed with Ge6–F10 held apart, from which DFT falls to the bonded side when it's let go.", "force_left_on_that_bond_eV_per_ang": 0.01, "free_energy_at_25_C_kJ_per_mol": {"ωB97M-V": 17.5, "PBE0-D3(BJ)": 14.4, "r²SCAN-D4": 10.4, "LC-ωPBE-D3(BJ)": 19.2, "ωB97M-V in C-PCM": 19.2}, "energy_without_thermal_terms_by_ωB97M-V_kJ_per_mol": -42.4, "note": "By ωB97M-V, with the thermal terms, it lies under a neighbouring minimum, and so is no barrier from that side.", "centre": "Ge6", "centre's_charge": 1.99, "centre's_neighbours": [{"atoms": "Ge6–O5", "group": "O(Ge), which leaves", "length_ang": 1.714, "bond_order": 0.87, "charge": -0.92, "hydrogen_bonds_accepted": 0}, {"atoms": "Ge6–F7", "group": "F", "length_ang": 1.735, "bond_order": 0.67, "charge": -0.55, "hydrogen_bonds_accepted": 0, "angle_from_the_leaving_atom": 111}, {"atoms": "Ge6–F8", "group": "F", "length_ang": 1.731, "bond_order": 0.67, "charge": -0.54, "hydrogen_bonds_accepted": 0, "angle_from_the_leaving_atom": 117}, {"atoms": "Ge6–F9", "group": "F", "length_ang": 1.731, "bond_order": 0.68, "charge": -0.54, "hydrogen_bonds_accepted": 0, "angle_from_the_leaving_atom": 111}, {"atoms": "Ge6–F10", "group": "FH", "length_ang": 3.37, "bond_order": 0, "charge": -0.56, "hydrogen_bonds_accepted": 1, "angle_from_the_leaving_atom": 82}], "other_imaginary_modes_counted_as_real_per_cm": ["22i"]}, {"point": "intermediate 1", "what": "an adduct", "molecules": "Ge₂H₃O₄F₄⁻ + H₃O⁺ + 2 H₂O", "free_energy_at_25_C_kJ_per_mol": {"ωB97M-V": -40.0, "PBE0-D3(BJ)": -37.4, "r²SCAN-D4": -50.2, "LC-ωPBE-D3(BJ)": -35.2, "ωB97M-V in C-PCM": -30.3}, "energy_without_thermal_terms_by_ωB97M-V_kJ_per_mol": -112.8, "centre": "Ge6", "centre's_charge": 1.91, "centre's_neighbours": [{"atoms": "Ge6–O5", "group": "O(Ge), which leaves", "length_ang": 1.775, "bond_order": 0.73, "charge": -0.93, "hydrogen_bonds_accepted": 0}, {"atoms": "Ge6–F7", "group": "F", "length_ang": 1.765, "bond_order": 0.62, "charge": -0.57, "hydrogen_bonds_accepted": 0, "angle_from_the_leaving_atom": 121}, {"atoms": "Ge6–F8", "group": "F", "length_ang": 1.781, "bond_order": 0.59, "charge": -0.56, "hydrogen_bonds_accepted": 1, "angle_from_the_leaving_atom": 120}, {"atoms": "Ge6–F9", "group": "F", "length_ang": 1.822, "bond_order": 0.53, "charge": -0.61, "hydrogen_bonds_accepted": 0, "angle_from_the_leaving_atom": 94}, {"atoms": "Ge6–F10", "group": "F", "length_ang": 1.827, "bond_order": 0.52, "charge": -0.59, "hydrogen_bonds_accepted": 1, "angle_from_the_leaving_atom": 91}]}, {"point": "saddle 1", "what": "Between the two ends of its descents, Ge6–O13 forms.", "unstable_mode_per_cm": "67i", "that_mode_mostly_changes": ["Ge6–O13"], "free_energy_at_25_C_kJ_per_mol": {"ωB97M-V": -25.3, "PBE0-D3(BJ)": -18.9, "r²SCAN-D4": -33.9, "LC-ωPBE-D3(BJ)": -19.0, "ωB97M-V in C-PCM": -21.6}, "energy_without_thermal_terms_by_ωB97M-V_kJ_per_mol": -94.5, "centre": "Ge6", "centre's_charge": 1.89, "centre's_neighbours": [{"atoms": "Ge6–O5", "group": "O(Ge), which leaves", "length_ang": 1.788, "bond_order": 0.71, "charge": -0.93, "hydrogen_bonds_accepted": 0}, {"atoms": "Ge6–F7", "group": "F", "length_ang": 1.77, "bond_order": 0.6, "charge": -0.59, "hydrogen_bonds_accepted": 0, "angle_from_the_leaving_atom": 111}, {"atoms": "Ge6–F8", "group": "F", "length_ang": 1.799, "bond_order": 0.56, "charge": -0.61, "hydrogen_bonds_accepted": 0, "angle_from_the_leaving_atom": 91}, {"atoms": "Ge6–F9", "group": "F", "length_ang": 1.862, "bond_order": 0.47, "charge": -0.58, "hydrogen_bonds_accepted": 2, "angle_from_the_leaving_atom": 90}, {"atoms": "Ge6–F10", "group": "F", "length_ang": 1.774, "bond_order": 0.61, "charge": -0.58, "hydrogen_bonds_accepted": 0, "angle_from_the_leaving_atom": 142}, {"atoms": "Ge6–O13", "group": "OH₂", "length_ang": 2.917, "bond_order": 0.06, "charge": -0.7, "hydrogen_bonds_accepted": 1, "angle_from_the_leaving_atom": 74}]}, {"point": "intermediate 2", "what": "an adduct", "molecules": "Ge₂H₅O₅F₄⁻ + H₃O⁺ + H₂O", "free_energy_at_25_C_kJ_per_mol": {"ωB97M-V": -44.8, "PBE0-D3(BJ)": -35.4, "r²SCAN-D4": -55.3, "LC-ωPBE-D3(BJ)": -37.2, "ωB97M-V in C-PCM": -34.8}, "energy_without_thermal_terms_by_ωB97M-V_kJ_per_mol": -124.1, "centre": "Ge6", "centre's_charge": 1.84, "centre's_neighbours": [{"atoms": "Ge6–O5", "group": "O(Ge), which leaves", "length_ang": 1.835, "bond_order": 0.62, "charge": -0.95, "hydrogen_bonds_accepted": 0}, {"atoms": "Ge6–F7", "group": "F", "length_ang": 1.824, "bond_order": 0.52, "charge": -0.59, "hydrogen_bonds_accepted": 1, "angle_from_the_leaving_atom": 93}, {"atoms": "Ge6–F8", "group": "F", "length_ang": 1.807, "bond_order": 0.54, "charge": -0.62, "hydrogen_bonds_accepted": 0, "angle_from_the_leaving_atom": 91}, {"atoms": "Ge6–F9", "group": "F", "length_ang": 1.812, "bond_order": 0.54, "charge": -0.62, "hydrogen_bonds_accepted": 0, "angle_from_the_leaving_atom": 175}, {"atoms": "Ge6–F10", "group": "F", "length_ang": 1.866, "bond_order": 0.46, "charge": -0.58, "hydrogen_bonds_accepted": 1, "angle_from_the_leaving_atom": 91}, {"atoms": "Ge6–O11", "group": "OH₂", "length_ang": 2.034, "bond_order": 0.38, "charge": -0.67, "hydrogen_bonds_accepted": 0, "angle_from_the_leaving_atom": 91}]}, {"point": "saddle 2", "what": "Between the two ends of its descents, H23 moves from O13 to O5.", "unstable_mode_per_cm": "438i", "that_mode_mostly_changes": ["O13–H23", "O5–H23"], "free_energy_at_25_C_kJ_per_mol": {"ωB97M-V": -52.5, "PBE0-D3(BJ)": -43.5, "r²SCAN-D4": -64.3, "LC-ωPBE-D3(BJ)": -46.6, "ωB97M-V in C-PCM": -48.2}, "energy_without_thermal_terms_by_ωB97M-V_kJ_per_mol": -120.7, "note": "By ωB97M-V, with the thermal terms, it lies under a neighbouring minimum, and so is no barrier from that side.", "centre": "Ge6", "centre's_charge": 1.86, "centre's_neighbours": [{"atoms": "Ge6–O5", "group": "OH(Ge), which leaves", "length_ang": 1.921, "bond_order": 0.49, "charge": -0.84, "hydrogen_bonds_accepted": 0}, {"atoms": "Ge6–F7", "group": "F", "length_ang": 1.818, "bond_order": 0.52, "charge": -0.61, "hydrogen_bonds_accepted": 0, "angle_from_the_leaving_atom": 87}, {"atoms": "Ge6–F8", "group": "F", "length_ang": 1.8, "bond_order": 0.56, "charge": -0.61, "hydrogen_bonds_accepted": 0, "angle_from_the_leaving_atom": 176}, {"atoms": "Ge6–F9", "group": "F", "length_ang": 1.796, "bond_order": 0.56, "charge": -0.61, "hydrogen_bonds_accepted": 0, "angle_from_the_leaving_atom": 91}, {"atoms": "Ge6–F10", "group": "F", "length_ang": 1.807, "bond_order": 0.54, "charge": -0.61, "hydrogen_bonds_accepted": 0, "angle_from_the_leaving_atom": 88}, {"atoms": "Ge6–O11", "group": "OH₂", "length_ang": 2.033, "bond_order": 0.38, "charge": -0.67, "hydrogen_bonds_accepted": 0, "angle_from_the_leaving_atom": 89}], "other_changing_bonds": [{"atoms": "O5–H23", "length_ang": 1.191, "bond_order": 0.43}, {"atoms": "O13–H23", "length_ang": 1.223, "bond_order": 0.4}]}, {"point": "intermediate 3", "what": "an adduct", "molecules": "Ge₂H₆O₅F₄ + 2 H₂O", "free_energy_at_25_C_kJ_per_mol": {"ωB97M-V": -53.1, "PBE0-D3(BJ)": -40.9, "r²SCAN-D4": -61.4, "LC-ωPBE-D3(BJ)": -45.1, "ωB97M-V in C-PCM": -45.3}, "energy_without_thermal_terms_by_ωB97M-V_kJ_per_mol": -127.5, "centre": "Ge6", "centre's_charge": 1.87, "centre's_neighbours": [{"atoms": "Ge6–O5", "group": "OH(Ge), which leaves", "length_ang": 1.962, "bond_order": 0.43, "charge": -0.79, "hydrogen_bonds_accepted": 0}, {"atoms": "Ge6–F7", "group": "F", "length_ang": 1.797, "bond_order": 0.56, "charge": -0.61, "hydrogen_bonds_accepted": 0, "angle_from_the_leaving_atom": 90}, {"atoms": "Ge6–F8", "group": "F", "length_ang": 1.796, "bond_order": 0.56, "charge": -0.61, "hydrogen_bonds_accepted": 0, "angle_from_the_leaving_atom": 176}, {"atoms": "Ge6–F9", "group": "F", "length_ang": 1.818, "bond_order": 0.51, "charge": -0.6, "hydrogen_bonds_accepted": 0, "angle_from_the_leaving_atom": 86}, {"atoms": "Ge6–F10", "group": "F", "length_ang": 1.8, "bond_order": 0.55, "charge": -0.61, "hydrogen_bonds_accepted": 0, "angle_from_the_leaving_atom": 88}, {"atoms": "Ge6–O11", "group": "OH₂", "length_ang": 1.984, "bond_order": 0.42, "charge": -0.68, "hydrogen_bonds_accepted": 0, "angle_from_the_leaving_atom": 89}]}, {"point": "saddle 3", "what": "Between the two ends of its descents, H23 moves from O13 to O12.", "unstable_mode_per_cm": "350i", "that_mode_mostly_changes": ["O12–H23", "O13–H23"], "free_energy_at_25_C_kJ_per_mol": {"ωB97M-V": -46.0, "PBE0-D3(BJ)": -37.9, "r²SCAN-D4": -56.7, "LC-ωPBE-D3(BJ)": -39.9, "ωB97M-V in C-PCM": -37.3}, "energy_without_thermal_terms_by_ωB97M-V_kJ_per_mol": -107.8, "note": "By ωB97M-V, with the thermal terms, it lies under a neighbouring minimum, and so is no barrier from that side.", "centre": "Ge6", "centre's_charge": 1.87, "centre's_neighbours": [{"atoms": "Ge6–O5", "group": "OH(Ge), which leaves", "length_ang": 2.042, "bond_order": 0.36, "charge": -0.77, "hydrogen_bonds_accepted": 0}, {"atoms": "Ge6–F7", "group": "F", "length_ang": 1.802, "bond_order": 0.55, "charge": -0.61, "hydrogen_bonds_accepted": 0, "angle_from_the_leaving_atom": 85}, {"atoms": "Ge6–F8", "group": "F", "length_ang": 1.793, "bond_order": 0.57, "charge": -0.61, "hydrogen_bonds_accepted": 0, "angle_from_the_leaving_atom": 180}, {"atoms": "Ge6–F9", "group": "F", "length_ang": 1.798, "bond_order": 0.56, "charge": -0.61, "hydrogen_bonds_accepted": 0, "angle_from_the_leaving_atom": 87}, {"atoms": "Ge6–F10", "group": "F", "length_ang": 1.83, "bond_order": 0.49, "charge": -0.58, "hydrogen_bonds_accepted": 2, "angle_from_the_leaving_atom": 86}, {"atoms": "Ge6–O13", "group": "OH₂", "length_ang": 1.903, "bond_order": 0.51, "charge": -0.73, "hydrogen_bonds_accepted": 0, "angle_from_the_leaving_atom": 88}], "other_changing_bonds": [{"atoms": "O12–H23", "length_ang": 1.266, "bond_order": 0.37}, {"atoms": "O13–H23", "length_ang": 1.157, "bond_order": 0.47}], "other_imaginary_modes_counted_as_real_per_cm": ["25i"]}, {"point": "intermediate 4", "what": "an adduct", "molecules": "Ge₂H₅O₅F₄⁻ + H₃O⁺ + H₂O", "free_energy_at_25_C_kJ_per_mol": {"ωB97M-V": -39.1, "PBE0-D3(BJ)": -30.9, "r²SCAN-D4": -49.5, "LC-ωPBE-D3(BJ)": -32.1, "ωB97M-V in C-PCM": -27.5}, "energy_without_thermal_terms_by_ωB97M-V_kJ_per_mol": -112.5, "centre": "Ge6", "centre's_charge": 1.85, "centre's_neighbours": [{"atoms": "Ge6–O5", "group": "OH(Ge), which leaves", "length_ang": 2.096, "bond_order": 0.32, "charge": -0.77, "hydrogen_bonds_accepted": 0}, {"atoms": "Ge6–F7", "group": "F", "length_ang": 1.798, "bond_order": 0.56, "charge": -0.61, "hydrogen_bonds_accepted": 0, "angle_from_the_leaving_atom": 176}, {"atoms": "Ge6–F8", "group": "F", "length_ang": 1.804, "bond_order": 0.56, "charge": -0.61, "hydrogen_bonds_accepted": 0, "angle_from_the_leaving_atom": 83}, {"atoms": "Ge6–F9", "group": "F", "length_ang": 1.825, "bond_order": 0.51, "charge": -0.59, "hydrogen_bonds_accepted": 1, "angle_from_the_leaving_atom": 86}, {"atoms": "Ge6–F10", "group": "F", "length_ang": 1.84, "bond_order": 0.5, "charge": -0.6, "hydrogen_bonds_accepted": 1, "angle_from_the_leaving_atom": 87}, {"atoms": "Ge6–O11", "group": "OH", "length_ang": 1.845, "bond_order": 0.61, "charge": -0.82, "hydrogen_bonds_accepted": 1, "angle_from_the_leaving_atom": 88}]}, {"point": "saddle 4", "what": "Between the two ends of its descents, Ge6–O5 breaks.", "unstable_mode_per_cm": "65i", "that_mode_mostly_changes": ["O5–Ge6"], "free_energy_at_25_C_kJ_per_mol": {"ωB97M-V": -20.4, "PBE0-D3(BJ)": -15.2, "r²SCAN-D4": -30.9, "LC-ωPBE-D3(BJ)": -13.9, "ωB97M-V in C-PCM": -9.8}, "energy_without_thermal_terms_by_ωB97M-V_kJ_per_mol": -95.0, "centre": "Ge6", "centre's_charge": 1.9, "centre's_neighbours": [{"atoms": "Ge6–O5", "group": "OH(Ge), which leaves", "length_ang": 3.053, "bond_order": 0.04, "charge": -0.85, "hydrogen_bonds_accepted": 0}, {"atoms": "Ge6–F7", "group": "F", "length_ang": 1.761, "bond_order": 0.62, "charge": -0.58, "hydrogen_bonds_accepted": 0, "angle_from_the_leaving_atom": 169}, {"atoms": "Ge6–F8", "group": "F", "length_ang": 1.777, "bond_order": 0.6, "charge": -0.57, "hydrogen_bonds_accepted": 0, "angle_from_the_leaving_atom": 64}, {"atoms": "Ge6–F9", "group": "F", "length_ang": 1.815, "bond_order": 0.53, "charge": -0.59, "hydrogen_bonds_accepted": 1, "angle_from_the_leaving_atom": 85}, {"atoms": "Ge6–F10", "group": "F", "length_ang": 1.833, "bond_order": 0.52, "charge": -0.59, "hydrogen_bonds_accepted": 1, "angle_from_the_leaving_atom": 85}, {"atoms": "Ge6–O11", "group": "OH", "length_ang": 1.804, "bond_order": 0.7, "charge": -0.8, "hydrogen_bonds_accepted": 1, "angle_from_the_leaving_atom": 81}]}, {"point": "the products' complex", "molecules": "GeH₄O₂F₄ + GeH₄O₄ + H₂O", "free_energy_at_25_C_kJ_per_mol": {"ωB97M-V": -57.7, "PBE0-D3(BJ)": -48.7, "r²SCAN-D4": -66.1, "LC-ωPBE-D3(BJ)": -52.4, "ωB97M-V in C-PCM": -50.2}, "energy_without_thermal_terms_by_ωB97M-V_kJ_per_mol": -131.8, "centre": "Ge6", "centre's_charge": 1.88, "centre's_neighbours": [{"atoms": "Ge6–O5", "group": "OH(Ge), which leaves", "length_ang": 3.96, "bond_order": 0, "charge": -0.82, "hydrogen_bonds_accepted": 1}, {"atoms": "Ge6–F7", "group": "F", "length_ang": 1.801, "bond_order": 0.55, "charge": -0.62, "hydrogen_bonds_accepted": 0}, {"atoms": "Ge6–F8", "group": "F", "length_ang": 1.798, "bond_order": 0.56, "charge": -0.61, "hydrogen_bonds_accepted": 0}, {"atoms": "Ge6–F9", "group": "F", "length_ang": 1.797, "bond_order": 0.56, "charge": -0.61, "hydrogen_bonds_accepted": 0}, {"atoms": "Ge6–F10", "group": "F", "length_ang": 1.824, "bond_order": 0.51, "charge": -0.59, "hydrogen_bonds_accepted": 1}, {"atoms": "Ge6–O11", "group": "OH₂", "length_ang": 1.986, "bond_order": 0.42, "charge": -0.67, "hydrogen_bonds_accepted": 0}, {"atoms": "Ge6–O12", "group": "OH₂", "length_ang": 1.942, "bond_order": 0.45, "charge": -0.69, "hydrogen_bonds_accepted": 0}]}], "barrier": {"at_25_C_kJ_per_mol": {"ωB97M-V": 32.7, "PBE0-D3(BJ)": 25.7, "r²SCAN-D4": 30.5, "LC-ωPBE-D3(BJ)": 31.2, "ωB97M-V in C-PCM": 35.5}, "range_over_the_methods_kJ_per_mol": 9.8, "that_range_as_percent_of_ωB97M-V's_barrier": 30, "by_ωB97M-V_it_runs": "from intermediate 3 to saddle 4", "its_parts_by_ωB97M-V_kJ_per_mol": {"energy_in_a_vacuum": -24.3, "the_continuum": 56.8, "zero_point_energy": -0.3, "thermal_enthalpy": -1.5, "minus_T_times_entropy": 2.1}, "the_same_rise_by_the_structures'_B3LYP-D4_kJ_per_mol": 29.4}, "rates": [{"celsius": 25, "barrier_by_ωB97M-V_kJ_per_mol": 32.7, "log10_of_the_rate_per_second_with_1_mol_per_L_of_etchant": {"ωB97M-V": 7.1, "PBE0-D3(BJ)": 8.3, "r²SCAN-D4": 7.5, "LC-ωPBE-D3(BJ)": 7.3, "ωB97M-V in C-PCM": 6.6}}, {"celsius": 80, "barrier_by_ωB97M-V_kJ_per_mol": 33.4, "log10_of_the_rate_per_second_with_1_mol_per_L_of_etchant": {"ωB97M-V": 7.9, "PBE0-D3(BJ)": 9.0, "r²SCAN-D4": 8.3, "LC-ωPBE-D3(BJ)": 8.1, "ωB97M-V in C-PCM": 7.5}}], "another_path": {"mechanism": "associative: the centre takes a new group, and the bond breaks afterwards", "points": ["the reactants' complex", {"point": "held point 2", "what": "No lower saddle was found for this part, in which Ge6–O13 forms. In its place this is the structure relaxed with Ge6–O13 held apart, from which DFT falls to the bonded side when it's let go.", "force_left_on_that_bond_eV_per_ang": 0.06, "free_energy_at_25_C_kJ_per_mol": {"ωB97M-V": 21.2, "PBE0-D3(BJ)": 18.6, "r²SCAN-D4": 15.9, "LC-ωPBE-D3(BJ)": 24.0, "ωB97M-V in C-PCM": 19.8}, "energy_without_thermal_terms_by_ωB97M-V_kJ_per_mol": -40.8, "centre": "Ge6", "centre's_charge": 1.99, "centre's_neighbours": [{"atoms": "Ge6–O5", "group": "O(Ge), which leaves", "length_ang": 1.716, "bond_order": 0.87, "charge": -0.92, "hydrogen_bonds_accepted": 0}, {"atoms": "Ge6–F7", "group": "F", "length_ang": 1.73, "bond_order": 0.68, "charge": -0.54, "hydrogen_bonds_accepted": 0, "angle_from_the_leaving_atom": 110}, {"atoms": "Ge6–F8", "group": "F", "length_ang": 1.733, "bond_order": 0.67, "charge": -0.54, "hydrogen_bonds_accepted": 0, "angle_from_the_leaving_atom": 116}, {"atoms": "Ge6–F9", "group": "F", "length_ang": 1.735, "bond_order": 0.67, "charge": -0.55, "hydrogen_bonds_accepted": 0, "angle_from_the_leaving_atom": 113}, {"atoms": "Ge6–O13", "group": "OH₂", "length_ang": 3.458, "bond_order": 0, "charge": -0.7, "hydrogen_bonds_accepted": 1, "angle_from_the_leaving_atom": 77}]}, {"point": "intermediate 5", "what": "an adduct", "molecules": "Ge₂H₅O₅F₃ + HF + 2 H₂O", "free_energy_at_25_C_kJ_per_mol": {"ωB97M-V": -13.4, "PBE0-D3(BJ)": -11.1, "r²SCAN-D4": -19.1, "LC-ωPBE-D3(BJ)": -9.6, "ωB97M-V in C-PCM": -5.6}, "energy_without_thermal_terms_by_ωB97M-V_kJ_per_mol": -86.6, "centre": "Ge6", "centre's_charge": 1.9, "centre's_neighbours": [{"atoms": "Ge6–O5", "group": "O(Ge), which leaves", "length_ang": 1.765, "bond_order": 0.75, "charge": -0.93, "hydrogen_bonds_accepted": 0}, {"atoms": "Ge6–F7", "group": "F", "length_ang": 1.795, "bond_order": 0.58, "charge": -0.6, "hydrogen_bonds_accepted": 0, "angle_from_the_leaving_atom": 95}, {"atoms": "Ge6–F8", "group": "F", "length_ang": 1.767, "bond_order": 0.61, "charge": -0.58, "hydrogen_bonds_accepted": 0, "angle_from_the_leaving_atom": 115}, {"atoms": "Ge6–F9", "group": "F", "length_ang": 1.767, "bond_order": 0.61, "charge": -0.58, "hydrogen_bonds_accepted": 0, "angle_from_the_leaving_atom": 120}, {"atoms": "Ge6–O11", "group": "OH₂", "length_ang": 1.968, "bond_order": 0.45, "charge": -0.69, "hydrogen_bonds_accepted": 0, "angle_from_the_leaving_atom": 96}]}, {"point": "saddle 5", "what": "Between the two ends of its descents, H20 moves from O12 to O11.", "unstable_mode_per_cm": "170i", "that_mode_mostly_changes": ["O11–H20", "O12–H20"], "free_energy_at_25_C_kJ_per_mol": {"ωB97M-V": -18.1, "PBE0-D3(BJ)": -17.2, "r²SCAN-D4": -31.6, "LC-ωPBE-D3(BJ)": -16.5, "ωB97M-V in C-PCM": -11.4}, "energy_without_thermal_terms_by_ωB97M-V_kJ_per_mol": -79.8, "note": "By ωB97M-V, with the thermal terms, it lies under a neighbouring minimum, and so is no barrier from that side.", "centre": "Ge6", "centre's_charge": 1.89, "centre's_neighbours": [{"atoms": "Ge6–O5", "group": "O(Ge), which leaves", "length_ang": 1.789, "bond_order": 0.7, "charge": -0.92, "hydrogen_bonds_accepted": 1}, {"atoms": "Ge6–F7", "group": "F", "length_ang": 1.8, "bond_order": 0.56, "charge": -0.61, "hydrogen_bonds_accepted": 0, "angle_from_the_leaving_atom": 93}, {"atoms": "Ge6–F8", "group": "F", "length_ang": 1.769, "bond_order": 0.63, "charge": -0.57, "hydrogen_bonds_accepted": 0, "angle_from_the_leaving_atom": 122}, {"atoms": "Ge6–F9", "group": "F", "length_ang": 1.824, "bond_order": 0.52, "charge": -0.6, "hydrogen_bonds_accepted": 0, "angle_from_the_leaving_atom": 93}, {"atoms": "Ge6–O12", "group": "OH₂", "length_ang": 1.856, "bond_order": 0.58, "charge": -0.71, "hydrogen_bonds_accepted": 0, "angle_from_the_leaving_atom": 113}], "other_changing_bonds": [{"atoms": "O11–H20", "length_ang": 1.302, "bond_order": 0.34}, {"atoms": "O12–H20", "length_ang": 1.134, "bond_order": 0.49}]}, {"point": "intermediate 6", "what": "an adduct", "molecules": "Ge₂H₄O₅F₃⁻ + HF + H₃O⁺ + H₂O", "free_energy_at_25_C_kJ_per_mol": {"ωB97M-V": -23.6, "PBE0-D3(BJ)": -24.3, "r²SCAN-D4": -36.1, "LC-ωPBE-D3(BJ)": -23.2, "ωB97M-V in C-PCM": -14.1}, "energy_without_thermal_terms_by_ωB97M-V_kJ_per_mol": -92.3, "centre": "Ge6", "centre's_charge": 1.87, "centre's_neighbours": [{"atoms": "Ge6–O5", "group": "O(Ge), which leaves", "length_ang": 1.804, "bond_order": 0.68, "charge": -0.91, "hydrogen_bonds_accepted": 1}, {"atoms": "Ge6–F7", "group": "F", "length_ang": 1.816, "bond_order": 0.54, "charge": -0.62, "hydrogen_bonds_accepted": 0, "angle_from_the_leaving_atom": 91}, {"atoms": "Ge6–F8", "group": "F", "length_ang": 1.772, "bond_order": 0.62, "charge": -0.58, "hydrogen_bonds_accepted": 0, "angle_from_the_leaving_atom": 120}, {"atoms": "Ge6–F9", "group": "F", "length_ang": 1.841, "bond_order": 0.49, "charge": -0.61, "hydrogen_bonds_accepted": 0, "angle_from_the_leaving_atom": 90}, {"atoms": "Ge6–O11", "group": "OH", "length_ang": 1.806, "bond_order": 0.69, "charge": -0.82, "hydrogen_bonds_accepted": 1, "angle_from_the_leaving_atom": 118}]}, {"point": "saddle 6", "what": "Between the two ends of its descents, Ge6–F10 forms, H19 moves from F10 to O11 and H22 moves from O12 to O13.", "unstable_mode_per_cm": "59i", "that_mode_mostly_changes": ["Ge6–F10"], "free_energy_at_25_C_kJ_per_mol": {"ωB97M-V": 4.4, "PBE0-D3(BJ)": 11.5, "r²SCAN-D4": -5.8, "LC-ωPBE-D3(BJ)": 10.7, "ωB97M-V in C-PCM": 14.1}, "energy_without_thermal_terms_by_ωB97M-V_kJ_per_mol": -66.8, "centre": "Ge6", "centre's_charge": 1.85, "centre's_neighbours": [{"atoms": "Ge6–O5", "group": "O(Ge), which leaves", "length_ang": 1.806, "bond_order": 0.67, "charge": -0.93, "hydrogen_bonds_accepted": 0}, {"atoms": "Ge6–F7", "group": "F", "length_ang": 1.787, "bond_order": 0.59, "charge": -0.59, "hydrogen_bonds_accepted": 0, "angle_from_the_leaving_atom": 151}, {"atoms": "Ge6–F8", "group": "F", "length_ang": 1.807, "bond_order": 0.55, "charge": -0.61, "hydrogen_bonds_accepted": 0, "angle_from_the_leaving_atom": 89}, {"atoms": "Ge6–F9", "group": "F", "length_ang": 1.835, "bond_order": 0.5, "charge": -0.61, "hydrogen_bonds_accepted": 1, "angle_from_the_leaving_atom": 91}, {"atoms": "Ge6–F10", "group": "FH", "length_ang": 2.607, "bond_order": 0.1, "charge": -0.53, "hydrogen_bonds_accepted": 0, "angle_from_the_leaving_atom": 76}, {"atoms": "Ge6–O13", "group": "OH", "length_ang": 1.826, "bond_order": 0.63, "charge": -0.81, "hydrogen_bonds_accepted": 1, "angle_from_the_leaving_atom": 105}], "other_changing_bonds": [{"atoms": "F10–H19", "length_ang": 1.008, "bond_order": 0.56}, {"atoms": "O11–H19", "length_ang": 1.443, "bond_order": 0.24}, {"atoms": "O12–H22", "length_ang": 1.063, "bond_order": 0.58}, {"atoms": "O13–H22", "length_ang": 1.437, "bond_order": 0.24}]}, "intermediate 2", "saddle 2", "intermediate 3", "saddle 3", "intermediate 4", "saddle 4", "the products' complex"], "barrier_at_25_C_kJ_per_mol": {"ωB97M-V": 32.7, "PBE0-D3(BJ)": 35.8, "r²SCAN-D4": 30.5, "LC-ωPBE-D3(BJ)": 33.9, "ωB97M-V in C-PCM": 35.5}}, "net_reaction": {"about": "That bond's reaction with the neutral reagent, between separate molecules in the continuum with no explicit water, each at 1 mol/L but for water, which is pure. Against eight measured equilibria, ωB97M-V's net reactions are 28 kJ/mol (109%) too favourable for the four in which HF replaces a borate's OH, and 6 (47%) off on average for the rest. Against the NBS tables (Wagman et al., J. Phys. Chem. Ref. Data 11, Suppl. 2, 1982), ωB97M-V in SMD hydrates a lone HF 14 kJ/mol (43%) too weakly, and a water 4 kJ/mol (16%) too strongly, which by itself makes the side with HF too high.", "smiles": "F + [OH][Ge]([OH])([OH])[O][Ge]([F])([F])[F] >> [F][Ge]([F])([F])[F] + [OH][Ge]([OH])([OH])[OH]", "free_energy_at_25_C_kJ_per_mol": {"ωB97M-V": -7.0, "PBE0-D3(BJ)": -6.4, "r²SCAN-D4": -10.4, "LC-ωPBE-D3(BJ)": -5.6, "CCSD(T)": -4.1, "ωB97M-V in C-PCM": -0.6}, "energy_without_thermal_terms_by_ωB97M-V_kJ_per_mol": 3.6}, "other_saddles_or_held_points": {"about": "These are the structures' own B3LYP-D4 energies, with no thermal terms, above the reactants' complex. None is on the paths above.", "list": [{"between": ["the products' complex", "intermediate 3"], "is_a_saddle": true, "energy_kJ_per_mol": -33.7, "changing_bonds_ang": ["O–Ge 3.15", "O–H 1.54", "O–H 1.03"]}, {"between": ["the reactants' complex", "intermediate 6"], "is_a_saddle": false, "energy_kJ_per_mol": 9.5, "changing_bonds_ang": ["Ge–O 3.46"]}]}, "starts_in_the_search": 8767, "series": ["Ge–OGe(OH)₃, with OH or F on the centre, in which what changes is the number of F groups on the centre", "MF₃–OM(OH)₃, in which what changes is the element M", "GeF₃–OGe(OH)₃ with each etchant"], "structures_ang": {"the separate cluster": ["O -0.801 -0.196 1.585", "Ge 0.491 0.680 0.755", "O 0.388 2.438 0.768", "O 2.125 0.389 1.344", "O 0.348 0.108 -0.941", "Ge -0.622 -1.066 -1.737", "F -0.204 -1.119 -3.414", "F -2.323 -0.745 -1.677", "F -0.423 -2.680 -1.141", "H -0.828 -0.021 2.542", "H -0.475 2.767 0.465", "H 2.325 -0.556 1.452"], "the reactants' complex": ["O -0.682 1.047 1.107", "Ge -1.129 1.232 -0.594", "O -2.126 2.643 -0.950", "O 0.211 1.302 -1.722", "O -2.196 -0.184 -0.930", "Ge -1.950 -1.848 -1.266", "F -3.121 -2.431 -2.397", "F -2.144 -2.853 0.136", "F -0.399 -2.248 -1.925", "F 1.828 -2.049 0.664", "O 2.437 0.297 -0.565", "O 1.769 1.957 1.540", "O -0.138 -1.475 1.929", "H 0.207 1.471 1.311", "H -2.930 2.684 -0.404", "H 1.043 0.902 -1.350", "H 3.270 0.253 -1.059", "H -0.879 -2.062 1.708", "H 2.295 -0.599 -0.184", "H 2.172 1.457 0.792", "H 1.899 2.893 1.323", "H -0.415 -0.565 1.640", "H 0.977 -1.823 1.197"], "held point 1": ["O -0.549 1.338 1.319", "Ge -1.146 1.209 -0.335", "O -2.472 2.357 -0.506", "O 0.059 1.416 -1.598", "O -1.878 -0.439 -0.421", "Ge -1.639 -1.865 -1.341", "F -2.931 -2.116 -2.471", "F -0.195 -1.943 -2.295", "F -1.665 -3.273 -0.334", "F 1.156 -2.062 0.531", "O 2.250 0.094 -0.720", "O 2.038 1.893 1.362", "O -0.146 -1.150 2.340", "H 0.414 1.632 1.354", "H -2.911 2.306 -1.373", "H 0.897 0.926 -1.377", "H 3.013 -0.131 -1.274", "H -0.989 -1.622 2.429", "H 1.933 -0.750 -0.328", "H 2.285 1.312 0.606", "H 2.267 2.792 1.081", "H -0.382 -0.232 2.043", "H 0.590 -1.693 1.308"], "intermediate 1": ["O 2.300 -0.647 0.574", "Ge 1.092 0.237 1.531", "O -0.043 -0.967 2.195", "O 1.953 1.153 2.772", "O 0.015 1.228 0.543", "Ge 0.272 1.888 -1.084", "F 0.394 3.631 -1.340", "F 0.341 0.804 -2.495", "F 2.087 1.788 -0.969", "F -1.533 2.014 -1.337", "O -1.352 -1.979 0.115", "O -2.999 -0.153 -0.548", "O 0.667 -1.844 -1.438", "H 1.359 -1.561 -0.800", "H 0.350 -1.563 2.855", "H 1.367 1.727 3.294", "H -2.510 0.637 -0.869", "H -0.951 -1.687 0.986", "H -2.028 -1.247 -0.168", "H -3.579 -0.418 -1.279", "H 2.820 -0.028 0.029", "H 0.540 -1.061 -2.006", "H -0.563 -1.951 -0.560"], "saddle 1": ["O 0.903 0.848 -2.665", "Ge -0.059 1.574 -1.371", "O -0.718 3.027 -2.130", "O 0.923 2.008 0.067", "O -1.348 0.553 -0.735", "Ge -1.520 -1.227 -0.734", "F -1.938 -1.817 -2.349", "F -3.236 -1.095 -0.211", "F 0.295 -1.413 -1.105", "F -1.325 -2.658 0.297", "O 2.192 -1.779 0.782", "O 1.190 0.249 1.952", "O -1.280 -0.444 2.065", "H 1.050 -0.096 -2.469", "H -1.142 3.626 -1.494", "H 1.692 2.566 -0.138", "H 1.154 0.968 1.237", "H 1.587 -1.773 0.008", "H 1.666 -0.561 1.523", "H 3.081 -1.637 0.421", "H 0.216 -0.034 2.082", "H -1.512 -1.169 2.668", "H -1.873 0.287 2.299"], "intermediate 2": ["O -1.504 1.983 -0.722", "Ge 0.137 1.772 -0.034", "O 0.089 1.606 1.744", "O 1.188 3.160 -0.347", "O 0.746 0.270 -0.660", "Ge -0.006 -1.230 -1.404", "F 1.158 -2.347 -0.553", "F 1.061 -1.091 -2.855", "F -0.870 -2.621 -2.178", "F -1.226 -1.373 0.002", "O -1.386 -0.088 -2.368", "O 1.812 -2.048 2.052", "O -0.390 -0.866 2.382", "H -1.736 2.904 -0.932", "H -0.292 2.366 2.217", "H 1.242 3.382 -1.292", "H 0.547 -1.332 2.341", "H 1.721 -2.182 1.081", "H -1.624 0.750 -1.877", "H 2.580 -1.466 2.165", "H -2.213 -0.564 -2.559", "H -0.218 0.127 2.291", "H -0.816 -1.113 1.507"], "saddle 2": ["O -2.063 -1.257 -1.993", "Ge -1.183 -0.959 -0.496", "O -2.408 -0.837 0.750", "O 0.082 -2.182 -0.159", "O -0.172 0.524 -0.551", "Ge 1.320 0.821 -1.724", "F 0.541 -0.351 -2.875", "F 2.770 0.978 -2.778", "F 0.525 2.262 -2.444", "F 2.109 1.762 -0.398", "O 2.218 -0.826 -0.939", "O -1.335 0.166 3.081", "O -0.271 1.937 1.404", "H -1.460 -1.158 -2.753", "H -2.046 -0.541 1.622", "H -0.138 -3.085 -0.444", "H -0.718 -0.416 3.555", "H 2.820 -0.604 -0.207", "H 1.555 -1.487 -0.584", "H -1.962 0.480 3.752", "H 0.637 2.193 1.640", "H -0.611 1.346 2.135", "H -0.211 1.233 0.405"], "intermediate 3": ["O -0.999 1.357 -1.509", "Ge 0.762 1.194 -1.335", "O 1.578 2.713 -0.978", "O 1.619 0.562 -2.731", "O 0.929 0.067 0.074", "Ge 0.867 -1.893 0.004", "F 2.575 -1.940 -0.554", "F 0.680 -3.678 -0.061", "F 0.260 -1.671 -1.696", "F 1.332 -1.894 1.742", "O -1.035 -1.814 0.566", "O -2.175 0.495 0.796", "O 0.106 1.161 2.184", "H -1.268 2.072 -2.111", "H 1.100 3.260 -0.332", "H 1.370 -0.369 -2.881", "H -0.848 1.028 1.985", "H -1.493 -0.905 0.664", "H -1.212 -2.310 1.384", "H -3.142 0.494 0.868", "H -1.950 0.928 -0.061", "H 0.282 0.648 2.989", "H 0.660 0.498 0.992"], "saddle 3": ["O -0.739 2.206 0.791", "Ge -1.531 1.292 -0.507", "O -2.529 0.022 0.163", "O -2.508 2.264 -1.595", "O -0.213 0.467 -1.471", "Ge 0.690 -1.362 -1.374", "F 1.673 -0.779 -2.768", "F 1.476 -2.971 -1.286", "F -0.620 -1.959 -2.451", "F -0.369 -1.667 0.087", "O -0.084 -1.364 2.843", "O 1.307 0.654 1.780", "O 1.965 -0.605 -0.181", "H -0.425 3.084 0.509", "H -2.004 -0.797 0.269", "H -2.164 3.165 -1.724", "H 0.091 0.968 -2.251", "H 0.428 -2.042 3.310", "H -0.213 -1.715 1.941", "H 0.829 -0.035 2.322", "H 0.611 1.299 1.506", "H 2.683 -0.148 -0.651", "H 1.647 0.025 0.736"], "intermediate 4": ["O -1.816 -0.851 -1.395", "Ge -1.349 0.856 -1.275", "O -2.838 1.785 -1.155", "O -0.246 1.386 -2.535", "O -0.448 0.922 0.302", "Ge 1.609 0.986 0.697", "F 3.354 1.128 1.109", "F 1.177 2.487 1.601", "F 1.215 0.000 2.183", "F 1.786 1.980 -0.841", "O 1.766 -0.573 -0.276", "O -0.019 -2.345 -0.170", "O -0.548 -2.054 2.310", "H -2.181 -1.111 -2.259", "H -2.694 2.743 -1.249", "H 0.599 1.684 -2.127", "H -0.776 -1.921 -0.670", "H 2.052 -0.396 -1.186", "H 0.752 -1.641 -0.238", "H -0.282 -2.336 0.826", "H -0.230 -2.760 2.896", "H 0.077 -1.306 2.431", "H -0.960 1.339 1.019"], "saddle 4": ["O -1.812 -0.718 -1.516", "Ge -1.505 1.013 -1.184", "O -2.951 1.994 -1.465", "O -0.291 1.740 -2.240", "O -0.966 0.882 0.498", "Ge 2.079 0.798 0.710", "F 3.795 1.018 1.036", "F 1.262 2.079 1.633", "F 1.790 -0.321 2.110", "F 2.056 1.929 -0.733", "O 1.824 -0.598 -0.403", "O -0.149 -2.235 -0.188", "O -0.471 -1.909 2.316", "H -1.962 -0.927 -2.453", "H -3.748 1.619 -1.054", "H 0.578 1.814 -1.791", "H -0.869 -1.748 -0.704", "H 1.875 -0.312 -1.331", "H 0.674 -1.637 -0.285", "H -0.376 -2.180 0.819", "H -0.308 -2.701 2.852", "H 0.320 -1.342 2.436", "H -0.845 1.742 0.933"], "the products' complex": ["O 2.103 -1.070 3.281", "Ge 1.143 -0.437 1.941", "O -0.475 -1.129 1.990", "O 1.217 1.338 2.060", "O 1.791 -0.834 0.323", "Ge -1.380 -0.430 -2.015", "F -0.765 -0.387 -3.707", "F -2.745 0.675 -2.399", "F -2.329 -1.931 -2.291", "F -1.820 -0.402 -0.244", "O 0.159 -1.599 -1.558", "O -0.164 1.035 -1.633", "O -0.510 2.564 0.330", "H 1.995 -2.028 3.403", "H -0.987 -0.908 1.178", "H 1.175 1.664 2.975", "H -0.104 -2.508 -1.329", "H 0.792 -1.277 -0.837", "H 2.541 -0.283 0.043", "H -1.410 2.513 0.689", "H -0.357 1.669 -0.821", "H 0.054 1.578 -2.409", "H 0.078 2.186 1.031"], "held point 2": ["O 0.609 3.309 -1.681", "Ge 0.604 1.856 -0.683", "O -0.504 2.227 0.630", "O 2.240 1.386 -0.246", "O -0.039 0.450 -1.629", "Ge -1.578 0.044 -2.272", "F -1.660 -1.648 -2.623", "F -2.934 0.417 -1.258", "F -1.921 0.830 -3.780", "F 0.674 -2.668 -0.209", "O -0.357 0.048 2.243", "O 2.056 -0.832 1.295", "O -1.429 -1.825 0.634", "H 1.229 3.255 -2.428", "H -0.519 1.489 1.296", "H 2.251 0.567 0.318", "H -0.233 -2.346 0.132", "H 0.575 -0.247 2.100", "H -0.491 0.086 3.203", "H 2.818 -1.171 1.791", "H 1.725 -1.580 0.752", "H -1.949 -2.498 1.101", "H -1.167 -1.150 1.314"], "intermediate 5": ["O -0.664 -1.340 -1.137", "Ge 0.686 -1.671 -0.001", "O 0.878 -3.397 0.298", "O 2.174 -1.001 -0.670", "O 0.286 -1.025 1.595", "Ge 0.317 0.583 2.321", "F 0.923 0.022 3.915", "F -1.197 1.101 3.070", "F 1.743 1.610 2.126", "F -0.217 0.056 -3.117", "O -0.355 1.537 0.737", "O -2.549 0.272 -0.055", "O 1.282 1.551 -1.316", "H -1.423 -0.865 -0.703", "H 1.098 -3.899 -0.505", "H 2.042 -0.056 -0.921", "H -0.389 -0.539 -2.337", "H -1.221 1.156 0.404", "H 0.277 1.597 -0.050", "H -3.163 0.677 -0.689", "H -3.096 -0.024 0.692", "H 1.774 2.358 -1.534", "H 0.792 1.294 -2.123"], "saddle 5": ["O 1.455 1.230 -0.918", "Ge 1.554 1.048 0.857", "O 3.151 0.519 1.390", "O 1.313 2.550 1.752", "O 0.356 -0.216 1.231", "Ge -1.420 -0.011 1.154", "F -1.739 -1.738 1.549", "F -2.375 0.458 2.567", "F -1.307 1.758 0.726", "F -1.345 -2.695 -1.406", "O -0.884 0.959 -2.237", "O -2.108 -0.291 -0.547", "O 0.841 -2.473 -0.395", "H 2.070 1.895 -1.273", "H 3.476 -0.255 0.901", "H 0.399 2.866 1.643", "H -0.416 -2.636 -0.978", "H -1.269 1.833 -2.413", "H -0.003 1.124 -1.801", "H -1.590 0.324 -1.346", "H -2.018 -1.239 -0.831", "H 0.768 -1.745 0.265", "H 1.092 -3.263 0.110"], "intermediate 6": ["O 2.653 -1.089 1.592", "Ge 1.957 -0.218 0.225", "O 3.318 0.727 -0.381", "O 1.262 -1.344 -0.985", "O 0.558 0.729 0.780", "Ge -0.295 1.973 -0.210", "F -1.497 2.255 1.122", "F 0.197 3.672 -0.099", "F 0.935 1.758 -1.562", "F -2.297 -2.051 0.418", "O -1.577 1.421 -1.356", "O -1.204 -1.134 -1.702", "O -1.137 -0.904 2.143", "H 2.043 -1.747 1.966", "H 3.003 1.362 -1.049", "H 1.912 -1.858 -1.493", "H -0.533 -0.243 1.714", "H -1.686 -1.543 -0.914", "H -2.460 1.532 -0.963", "H -0.210 -1.239 -1.496", "H -1.398 -0.135 -1.658", "H -1.746 -0.395 2.702", "H -1.795 -1.529 1.205"], "saddle 6": ["O 0.543 -0.962 2.581", "Ge 0.950 -0.394 0.946", "O 1.896 -1.599 0.008", "O 1.845 1.126 1.114", "O -0.605 -0.360 0.149", "Ge -1.175 0.688 -1.207", "F -1.930 2.198 -1.795", "F -2.835 -0.003 -1.021", "F 0.414 1.605 -1.196", "F -1.770 2.031 0.948", "O -1.566 0.851 3.086", "O 1.354 -1.597 -2.527", "O -0.717 -0.211 -2.728", "H 1.293 -0.952 3.199", "H 2.844 -1.622 0.228", "H 1.678 1.670 0.321", "H -0.867 0.158 3.053", "H -2.388 0.381 3.298", "H -1.680 1.521 1.813", "H 1.616 -1.607 -1.539", "H 2.074 -1.164 -3.021", "H 0.474 -1.009 -2.635", "H -1.448 -0.748 -3.075"]}, "run_times": ["search by a learned potential (OrbMol-v2) plus a model of solvation, 3 runs (11 to 23 atoms): 119 to 1,136 s each on 16 vCPUs (AMD EPYC).", "convergence of saddles, with the descents to their ends, by B3LYP-D4 in C-PCM water, in PySCF, 10 runs (23 atoms): 219 to 821 s each on 8 vCPUs (AMD EPYC, Intel Xeon).", "relaxation of the lowest candidates by B3LYP-D4 in C-PCM water, in PySCF, 9 runs (12 to 23 atoms): 267 to 577 s each on 8 vCPUs (AMD EPYC, Intel Xeon).", "vibrations by B3LYP-D4 in C-PCM water, in PySCF, 17 runs (12 to 23 atoms): 195 to 984 s each on 16 vCPUs (AMD EPYC, Intel Xeon).", "relaxation of the lowest candidates by B3LYP-D4 in C-PCM water, in PySCF, 4 runs (2 to 11 atoms): 12 to 117 s each on 4 vCPUs (AMD EPYC, Intel Xeon).", "vibrations by B3LYP-D4 in C-PCM water, in PySCF, 4 runs (2 to 11 atoms): 7 to 126 s each on 4 vCPUs (AMD EPYC).", "search by a learned potential (OrbMol-v2) plus a model of solvation, 3 runs (2 to 9 atoms): 11 to 198 s each on 4 vCPUs (AMD EPYC, Intel Xeon).", "def2-TZVPD single points in PySCF, in four functionals in SMD water, and in ωB97M-V also in C-PCM and a vacuum, 16 runs (23 atoms): 549 to 898 s each on 8 vCPUs (AMD EPYC, Intel Xeon).", "def2-TZVPD single points in PySCF, in four functionals in SMD water, and in ωB97M-V also in C-PCM and a vacuum, 5 runs (2 to 12 atoms): 11 to 194 s each on 4 vCPUs (AMD EPYC)."]}